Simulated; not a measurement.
{"material": "amorphous SiO₂/largely crystalline HfO₂ with an oxide layer of 50% Ce and 50% Zr", "family": "dipole layers between amorphous silica and largely crystalline hafnia", "design": {"dopant": "Ce", "codopant": "Zr", "share": 50}, "added_cations_1e14_per_cm2": {"Ce": 3.63, "Zr": 3.63}, "method": "Learned potentials made this structure. NEP89 quenched the two films, and PET-MAD relaxed them, and then, with every mass set to 25 u, melted the middle of the stack at 5000 K, held it at 3200 K for 4.5 ps, cooled it to 1400 K in 9 ps and then to 100 K, and relaxed it. r²SCAN at 500 eV (PAW, Γ point, dipole correction) then relaxed it for up to 12 steps, towards 0.12 eV/Å. Atoms tagged 0 stayed where the potentials put them, and those tagged 2 moved as one body. The undoped stacks' and crystalline oxides' values were calculated beforehand in the DFT code, with the same PAW files. A threshold shift is the vacuum step of a blank, which is the same stack with a layer of HfO₂, less this stack's.", "check_against_measurements": "This method missed its check: for six elements, differences between mean shifts were 0.32 V off, where 0.25 was allowed and predicting no change gives 0.44. That supports a large change's direction, and not its size. The other quantities are unchecked. No measured shift was compared for Ce. No measured shift was compared for Zr.", "limits": "There is no silicon channel, gate metal or fixed charge, and the layer was put at the interface by hand. The potentials have no explicit long-range electrostatics. PET-MAD's energies favour large dipoles more than r²SCAN's do, so it probably exaggerates differences between layers. The slab's free faces can set its gap. The melt's height is fixed by an assumed volume for each oxide, which the added thickness mostly repeats.", "note": "This is one small glass. Its step scatters from glass to glass by 0.6 to 1.2 V, depending on the layer, so only the mean of many is a prediction. A state's shares are as the DFT code divides it among the atoms, and another division would give other shares.", "zero_of_the_shifts": "The blank only adds HfO₂ to HfO₂, which should shift nothing, yet its vacuum step lies 0.26 ± 0.05 V from that of the stack with no layer, for an unknown cause. So the zero of these shifts is unsure by about that much, and those from the blank were mostly more negative than the measured ones.", "threshold_shift_of_all_cells_V": {"mean": -0.404, "standard_error": 0.06, "cells": 124, "mean_from_the_stack_with_no_layer": -0.144}, "r2SCAN": {"vacuum_step_hafnia_less_silica_eV": -0.308, "slab_gap_eV": 0.861, "highest_filled_state_shares": {"O": 0.95, "Si": 0.0, "Hf": 0.04, "Zr": 0.0, "Ce": 0.0}, "lowest_empty_state_shares": {"O": 0.04, "Si": 0.0, "Hf": 0.0, "Zr": 0.0, "Ce": 0.95}, "threshold_shift_V": -0.747, "largest_force_left_eV_per_angstrom": 0.091, "dopants": {"Ce": {"effective_coordination_number": 5.29, "oxygen_bond_angstrom": 2.241, "share_of_its_oxygens_on_Si": 0.26, "share_of_its_oxygens_on_Hf": 0.68}, "Zr": {"effective_coordination_number": 5.77, "oxygen_bond_angstrom": 2.114, "share_of_its_oxygens_on_Si": 0.14, "share_of_its_oxygens_on_Hf": 0.86}}, "Si_O_Si_bridges": 44, "oxygens_on_one_Si": 8, "O_O_bonds": 0}, "structure_from_the_learned_potentials": {"cell_angstrom": [10.5, 10.5, 30.0], "elements": "O Si O O O Si Si Si Si O O Si O O Si O O Si O O O Si O O O O O Si Si Si O O O O O Si O Si O Si O O O Si Si O O O Si Si O O Si O Si O O O O O O Si O O Si O O O O O O Si Hf O O Hf O Hf O Hf O O Hf O Hf O O O O O Hf Hf Hf O O Hf O O O Hf O Hf O Hf O O O O Hf Hf Hf Hf O Hf O O O Hf O O O O O Hf O Hf O O O O Hf O O O O Hf O O O O O Hf O O Zr Zr O O O Ce Ce O O O Zr O Ce O Zr O O O O O Ce O O O", "tags": "000101101000011110101101111000110100010111000001100111101000011001010111222211211122221111112221221122221111221112222112212122111112211121222211111111111111111111111111", "positions_angstrom": [[9.705, 2.914, 5.555], [5.353, 4.503, 6.966], [2.316, 9.972, 6.08], [6.164, 3.742, 10.847], [0.91, 6.389, 7.895], [9.168, 5.987, 12.183], [2.46, 6.178, 15.54], [0.956, 6.766, 6.296], [1.604, 7.08, 11.871], [6.154, 0.969, 8.161], [7.594, 1.298, 5.993], [10.492, 2.656, 8.705], [0.578, 3.699, 7.61], [7.774, 8.736, 10.328], [4.915, 2.742, 11.117], [1.604, 7.342, 10.263], [1.462, 10.276, 10.86], [9.18, 1.547, 6.332], [5.318, 10.164, 10.452], [6.654, 5.392, 6.586], [1.176, 3.718, 11.956], [0.876, 9.784, 12.301], [1.204, 1.643, 9.083], [3.584, 7.818, 18.346], [0.024, 3.323, 15.529], [5.442, 1.678, 12.228], [1.024, 0.216, 13.62], [7.882, 5.614, 7.592], [3.874, 9.891, 6.616], [2.011, 6.292, 9.081], [0.184, 6.492, 12.278], [6.275, 6.37, 10.134], [5.508, 2.968, 6.449], [2.722, 5.938, 12.141], [10.183, 0.298, 5.982], [0.75, 9.684, 6.545], [4.953, 0.424, 5.914], [7.657, 7.216, 9.853], [9.308, 1.839, 7.93], [2.452, 4.51, 11.398], [9.594, 0.125, 9.882], [3.72, 3.599, 11.717], [0.666, 5.363, 5.473], [6.073, 1.426, 6.596], [3.725, 6.947, 6.779], [9.153, 5.271, 6.747], [5.13, 4.514, 8.587], [2.219, 4.849, 9.807], [10.14, 3.278, 11.664], [10.303, 4.247, 6.288], [4.221, 5.457, 6.321], [9.913, 3.272, 10.063], [0.677, 0.144, 9.485], [7.584, 0.347, 11.654], [6.307, 4.799, 9.658], [3.804, 10.355, 8.18], [9.805, 9.348, 12.087], [2.442, 7.147, 5.843], [4.506, 8.368, 6.541], [0.769, 9.697, 8.178], [0.193, 8.203, 6.079], [5.981, 0.137, 11.875], [5.73, 9.956, 13.304], [7.91, 7.113, 8.242], [4.909, 0.551, 9.13], [1.243, 5.977, 14.517], [7.689, 4.542, 8.813], [4.398, 1.944, 9.807], [3.37, 6.848, 8.375], [9.278, 5.394, 17.221], [8.758, 6.412, 10.692], [8.707, 9.89, 11.004], [0.9, 6.462, 24.088], [0.891, 2.46, 22.52], [0.899, 4.985, 22.704], [4.397, 1.208, 24.101], [9.678, 8.958, 20.873], [2.326, 6.249, 18.843], [2.649, 5.311, 24.521], [0.573, 10.022, 19.6], [2.686, 9.158, 20.81], [6.905, 10.373, 16.757], [6.147, 3.871, 22.994], [6.149, 0.06, 24.527], [0.896, 1.205, 24.1], [7.895, 10.238, 22.706], [6.108, 8.892, 20.923], [1.889, 1.21, 19.711], [0.01, 8.422, 15.642], [0.335, 3.231, 18.211], [8.927, 9.555, 16.407], [3.148, 0.87, 18.2], [7.898, 6.461, 24.091], [4.394, 7.709, 22.513], [0.897, 10.24, 22.699], [8.143, 2.288, 20.463], [2.646, 2.502, 24.475], [7.893, 2.461, 22.515], [3.384, 4.814, 15.595], [10.296, 6.836, 20.59], [6.15, 7.751, 24.468], [7.897, 1.21, 24.099], [4.398, 10.236, 22.712], [2.647, 3.87, 22.999], [6.512, 8.032, 18.516], [3.097, 7.657, 15.54], [5.834, 4.968, 18.641], [9.292, 9.638, 18.412], [6.147, 9.123, 22.996], [9.646, 9.126, 22.985], [8.827, 3.46, 16.874], [4.526, 4.084, 20.063], [3.258, 4.439, 18.213], [4.398, 6.456, 24.096], [2.641, 7.754, 24.466], [9.64, 2.506, 24.477], [7.893, 7.711, 22.506], [0.836, 2.965, 20.229], [2.675, 3.637, 20.865], [9.648, 5.316, 24.518], [4.397, 4.985, 22.705], [3.837, 10.236, 16.072], [9.648, 7.756, 24.456], [6.204, 1.184, 18.229], [4.394, 2.457, 22.515], [2.646, 9.122, 22.991], [5.595, 2.289, 16.448], [0.919, 7.802, 19.352], [7.831, 2.598, 18.414], [7.266, 0.503, 19.83], [1.616, 3.693, 16.773], [9.649, 0.062, 24.516], [6.148, 5.31, 24.519], [6.311, 3.537, 20.861], [1.691, 9.961, 17.872], [7.819, 8.917, 19.859], [2.643, 0.059, 24.519], [9.529, 3.745, 20.872], [7.897, 4.988, 22.703], [0.9, 7.71, 22.502], [6.144, 2.502, 24.47], [9.646, 3.873, 23.0], [4.626, 2.293, 18.949], [1.566, 5.93, 16.948], [7.392, 6.25, 17.786], [4.312, 8.201, 20.279], [7.136, 4.538, 16.456], [8.451, 6.532, 13.51], [8.137, 2.401, 15.227], [6.418, 0.985, 14.826], [9.754, 6.431, 15.24], [8.4, 10.474, 14.572], [0.881, 5.319, 19.914], [9.851, 1.92, 12.448], [5.086, 4.37, 16.85], [3.84, 6.158, 20.244], [5.01, 8.464, 16.808], [10.433, 0.494, 16.094], [9.821, 1.497, 14.43], [2.596, 2.039, 16.692], [1.791, 8.472, 12.682], [4.783, 10.208, 18.576], [9.128, 4.374, 12.284], [9.938, 1.26, 20.23], [1.824, 9.714, 15.603], [5.519, 6.435, 16.534], [8.555, 6.896, 19.587], [8.108, 7.654, 16.365]]}, "structure_after_r2SCAN": {"cell_angstrom": [10.5, 10.5, 30.0], "elements": "O Si O O O Si Si Si Si O O Si O O Si O O Si O O O Si O O O O O Si Si Si O O O O O Si O Si O Si O O O Si Si O O O Si Si O O Si O Si O O O O O O Si O O Si O O O O O O Si Hf O O Hf O Hf O Hf O O Hf O Hf O O O O O Hf Hf Hf O O Hf O O O Hf O Hf O Hf O O O O Hf Hf Hf Hf O Hf O O O Hf O O O O O Hf O Hf O O O O Hf O O O O Hf O O O O O Hf O O Zr Zr O O O Ce Ce O O O Zr O Ce O Zr O O O O O Ce O O O", "tags": "000101101000011110101101111000110100010111000001100111101000011001010111222211211122221111112221221122221111221112222112212122111112211121222211111111111111111111111111", "positions_angstrom": [[9.705, 2.914, 5.555], [5.353, 4.503, 6.966], [2.316, 9.972, 6.08], [6.171, 3.715, 10.843], [0.91, 6.389, 7.895], [9.175, 5.934, 12.196], [2.445, 5.767, 15.5], [0.956, 6.766, 6.296], [1.608, 7.024, 11.859], [6.154, 0.969, 8.161], [7.594, 1.298, 5.993], [10.492, 2.656, 8.705], [0.578, 3.699, 7.61], [7.812, 8.704, 10.343], [4.928, 2.712, 11.122], [1.6, 7.331, 10.261], [1.496, 10.254, 10.849], [9.18, 1.547, 6.332], [5.34, 10.123, 10.403], [6.654, 5.392, 6.586], [1.198, 3.647, 11.937], [0.927, 9.728, 12.281], [1.204, 1.643, 9.083], [3.59, 7.343, 18.327], [0.05, 2.959, 15.518], [5.45, 1.616, 12.199], [1.095, 0.105, 13.629], [7.882, 5.614, 7.592], [3.874, 9.891, 6.616], [2.011, 6.292, 9.081], [0.189, 6.452, 12.267], [6.277, 6.355, 10.133], [5.508, 2.968, 6.449], [2.726, 5.891, 12.129], [10.183, 0.298, 5.982], [0.75, 9.684, 6.545], [4.953, 0.424, 5.914], [7.668, 7.189, 9.862], [9.308, 1.839, 7.93], [2.456, 4.464, 11.384], [9.609, 0.124, 9.896], [3.737, 3.574, 11.72], [0.666, 5.363, 5.473], [6.073, 1.426, 6.596], [3.725, 6.947, 6.779], [9.153, 5.271, 6.747], [5.13, 4.514, 8.587], [2.218, 4.84, 9.798], [10.156, 3.207, 11.69], [10.303, 4.247, 6.288], [4.221, 5.457, 6.321], [9.909, 3.235, 10.082], [0.69, 0.142, 9.487], [7.595, 0.309, 11.668], [6.308, 4.785, 9.661], [3.804, 10.355, 8.18], [9.847, 9.321, 12.074], [2.442, 7.147, 5.843], [4.506, 8.368, 6.541], [0.769, 9.697, 8.178], [0.193, 8.203, 6.079], [5.983, 0.086, 11.828], [5.692, 9.827, 13.205], [7.91, 7.113, 8.242], [4.909, 0.551, 9.13], [1.228, 5.602, 14.466], [7.689, 4.542, 8.813], [4.39, 1.931, 9.81], [3.37, 6.848, 8.375], [9.301, 4.988, 17.23], [8.742, 6.352, 10.709], [8.732, 9.867, 11.01], [0.892, 5.9, 24.069], [0.884, 1.898, 22.501], [0.892, 4.423, 22.685], [4.39, 0.646, 24.082], [9.67, 8.46, 20.842], [2.301, 5.797, 18.824], [2.642, 4.749, 24.501], [0.561, 9.529, 19.565], [2.679, 8.622, 20.784], [6.911, 9.973, 16.699], [6.139, 3.309, 22.975], [6.142, -0.502, 24.508], [0.888, 0.643, 24.081], [7.888, 9.676, 22.687], [6.112, 8.374, 20.901], [1.885, 0.697, 19.664], [0.012, 8.064, 15.586], [0.331, 2.773, 18.184], [8.93, 9.177, 16.371], [3.15, 0.391, 18.154], [7.89, 5.899, 24.072], [4.387, 7.147, 22.494], [0.89, 9.678, 22.68], [8.131, 1.784, 20.456], [2.639, 1.94, 24.456], [7.885, 1.899, 22.496], [3.381, 4.41, 15.562], [10.283, 6.336, 20.572], [6.142, 7.189, 24.449], [7.889, 0.648, 24.08], [4.391, 9.674, 22.693], [2.64, 3.308, 22.98], [6.52, 7.613, 18.47], [3.101, 7.243, 15.506], [5.807, 4.548, 18.646], [9.286, 9.183, 18.365], [6.14, 8.561, 22.977], [9.639, 8.564, 22.966], [8.869, 3.043, 16.926], [4.512, 3.603, 20.054], [3.233, 3.988, 18.172], [4.391, 5.894, 24.076], [2.634, 7.192, 24.447], [9.632, 1.944, 24.458], [7.886, 7.149, 22.487], [0.83, 2.441, 20.219], [2.668, 3.111, 20.825], [9.641, 4.754, 24.499], [4.389, 4.423, 22.686], [3.794, 9.816, 16.11], [9.64, 7.194, 24.437], [6.208, 0.74, 18.208], [4.387, 1.895, 22.496], [2.639, 8.56, 22.972], [5.62, 1.888, 16.403], [0.886, 7.315, 19.321], [7.837, 2.13, 18.404], [7.246, 0.015, 19.787], [1.649, 3.256, 16.778], [9.641, -0.5, 24.497], [6.14, 4.748, 24.5], [6.291, 3.008, 20.823], [1.664, 9.486, 17.804], [7.813, 8.45, 19.846], [2.635, -0.503, 24.5], [9.524, 3.222, 20.854], [7.89, 4.426, 22.684], [0.892, 7.148, 22.483], [6.137, 1.94, 24.451], [9.638, 3.311, 22.98], [4.607, 1.845, 18.86], [1.553, 5.525, 16.906], [7.398, 5.819, 17.795], [4.311, 7.686, 20.285], [7.16, 4.122, 16.515], [8.462, 6.45, 13.532], [8.169, 2.08, 15.241], [6.485, 0.674, 14.81], [9.749, 6.044, 15.26], [8.414, 10.17, 14.532], [0.872, 4.836, 19.891], [9.878, 1.841, 12.471], [5.086, 3.969, 16.847], [3.8, 5.657, 20.223], [4.993, 8.018, 16.812], [10.409, 0.133, 16.08], [9.872, 1.22, 14.421], [2.567, 1.583, 16.668], [1.823, 8.407, 12.677], [4.798, 9.751, 18.538], [9.17, 4.319, 12.326], [9.932, 0.752, 20.193], [1.809, 9.325, 15.565], [5.536, 5.992, 16.507], [8.533, 6.417, 19.561], [8.152, 7.243, 16.359]]}, "run_times": ["melt and quench of 2 cells with the learned potential PET-MAD, 64 runs (168 atoms): 3,961 to 6,236 s each on 4 vCPUs (AMD EPYC, Intel Xeon).", "r²SCAN relaxation, 126 runs (168 atoms): 419 to 7,261 s each on 16 vCPUs (AMD EPYC, Intel Xeon).", "HSE06 single point, 4 runs (168 atoms): 572 to 2,660 s each on 16 vCPUs (AMD EPYC, Intel Xeon).", "r²SCAN relaxation, with no result as it passed its time limit: 21,604 s on 16 vCPUs (AMD EPYC)."]}